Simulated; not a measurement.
{"formula": "YRh5SnP2", "space_group": "P4/mmm", "property": "Mössbauer parameters", "of": {"nucleus": "119Sn"}, "method": {"name": "r²SCAN", "program": "dft", "known_error": "In our tests its isomer shifts missed 27 measured ones by 0.12 mm/s on average, and its splittings were typically a quarter off, and too large for tin(II)."}, "notes": ["The parameters are for atoms at rest. Velocities are for the γ ray of 23.87 keV. The splitting has the sign of eQVzz, for the excited level's tabulated quadrupole moment Q of −132 mb (Stone, IAEA, INDC(NDS)-0833, 2021).", "The isomer shift is against CaSnO₃ or SnO₂, from the density at the nucleus by a straight line that is fitted to the measured shifts of 27 sites. How well it ranks similar crystals hasn't been tested.", "Spin–orbit coupling is left out, which can move the gradients at and beside Sn. In our tests it moved some heavy elements' by next to nothing, and Bi's in Bi₂Se₃ by over half."], "structure": {"cell": {"a": 4.017, "c": 8.589}, "sites": [["Y", "1a", 0, 0, 0], ["Rh", "1d", 0.5, 0.5, 0.5], ["Rh", "4i", 0, 0.5, 0.2655], ["Sn", "1b", 0, 0, 0.5], ["P", "2h", 0.5, 0.5, 0.1378]], "relaxed_in": "r²SCAN", "starting_structure": "a calculated one from the Alexandria database"}, "values": {"sites": {"Sn": {"isomer_shift_mm_per_s": 1.44, "quadrupole_splitting_mm_per_s": -0.04, "Vzz_1e21_V_per_m2": 0.52, "asymmetry": 0, "Vzz_axis": "along c"}}}, "ground_state": {"method": "r²SCAN", "program": "dft", "energy_above_hull_meV_per_atom": 0, "magnetic_order": "none"}, "notes_on_the_results": {"notes": ["By Löwdin's projections, Sn's valence shell holds 1.37 s and 2.66 p electrons, of which the p orbital along the axis of Vzz holds 0.91 electrons, and the two across it 0.88 each on average. These counts move charge from anions to cations, so they compare only between sites with like neighbours, and to about 0.03 electron. In our tests an imbalance of under 0.2 electron followed the gradient poorly. In a few test crystals an s electron was worth about +3.6 mm/s of shift, and a p electron −0.4."]}, "run_times": {"this_property": ["r²SCAN single point with electric field gradients (9 atoms, 2,800 k-points): 19 s on 16 vCPUs (AMD EPYC).", "r²SCAN single point with electric field gradients (9 atoms, 1,280 k-points): 12 s on 4 vCPUs (AMD EPYC).", "r²SCAN single point (9 atoms, 576 k-points): 25 s on 4 vCPUs (AMD EPYC).", "Together these used 7.5 vCPU-minutes."]}}